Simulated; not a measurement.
{"formula": "Li2LaAtO6", "space_group": "R-3", "property": "spin–orbit splittings at the band edges", "method": {"name": "r²SCAN with spin–orbit coupling", "program": "dft", "known_error": "In our tests on 11 semiconductors with no atom heavier than tellurium, r²SCAN's split-off energies were typically 5% under the measured ones (in Carrier and Wei, arXiv:cond-mat/0403409), while its gaps are usually too narrow, and its spin splittings have had only one test against measurement (Sakano et al., arXiv:1205.3005)."}, "notes": ["The bands, and so the gap, were made self-consistent with spin–orbit coupling, with no atom moved.", "The crystal has an inversion, which with time reversal keeps every level twofold, so no band's spins are split.", "Coordinates of k are in the reciprocal axes of the conventional cell.", "The remaining notes are on the crystal's structure and ground state.", "Nearly all the compounds of At from which the hull is built are copies of like elements' compounds, so a missing competing phase is likelier than usual.", "Spin–orbit coupling, left out unless a result names it, is strong in At. In our r²SCAN tests it raised four astatides' formation energies by 0.2 eV per At atom, lowered KAtF₄'s by as much, and narrowed the astatides' gaps by up to 0.9 eV.", "The gap in r²SCAN is typically 20 to 30% too narrow, by our tests."], "structure": {"cell": {"a": 5.296, "c": 16.483}, "sites": [["Li", "6c", 0, 0, 0.1959], ["La", "3a", 0, 0, 0], ["At", "3b", 0, 0, 0.5], ["O", "18f", 0.0072, 0.3137, 0.5682]], "relaxed_in": "r²SCAN", "starting_structure": "a guess, made by putting other elements into another crystal's structure, with its cell estimated from like compounds, by learned potentials and a fit to DFT's volumes"}, "values": {"r²SCAN_gap_without_the_coupling_eV": 1.96, "r²SCAN_gap_with_the_coupling_eV": 2.0, "valence_top_at": "zone-boundary point k = (0.5, 0, 0.5)", "conduction_bottom_at": "zone-boundary point k = (0, 0.5, 1)", "valence_spin_splitting_meV": 0, "valence_spin_splitting_coefficient_α_eV_Å": 0, "conduction_spin_splitting_meV": 0, "conduction_spin_splitting_coefficient_α_eV_Å": 0}, "ground_state": {"method": "r²SCAN", "program": "dft", "energy_above_hull_meV_per_atom": 41, "magnetic_order": "none"}, "notes_on_the_results": {"notes": ["Without the coupling, neither edge is a threefold level that lies clear of the other bands, so no split-off energy is given."]}, "run_times": {"this_property": ["r²SCAN+SOC single point with band energies (10 atoms, 81 k-points, with a search for the band edges over many further k-points): 62 s on 16 vCPUs (Intel Xeon)."]}}